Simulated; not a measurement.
{"series": "C2H2* → 2 CH* on tetragonal MoSi₂(112)", "what_changes": "the layer that covers the face", "about": "These values are gathered from the members' own records, and the series may have further members that aren't given here. A pair of members is compared in the methods that have both. The methods disagree on it if two put it in opposite orders, each by more than any stated margin, and it's otherwise too close to tell if one is within that margin. Signs are counted likewise. A percentage is null where the mean size is within the margin. Agreement between methods doesn't show that they're right.", "quantities": [{"quantity": "the top above the free molecule, in eV", "methods_and_checks": ["Plane-wave PAW DFT. rev-vdW-DF2 made the structures and vibrations, from starts that learned potentials proposed, and r²SCAN+rVV10, optB88-vdW and RPBE are single points on those structures. optB88-vdW is close kin to rev-vdW-DF2, so their agreement shows little. RPBE has no dispersion, so it binds large fragments too weakly, to the slab and to each other. A star marks what is adsorbed. Energies are electronic, with no zero-point energy unless they say so. PET-MAD ran with D3 dispersion. A covered cell keeps its whole layer, and no barrier to getting through that is counted. Against 15 barriers of small molecules on Ru, Rh, Ir and NiAl, derived from measurements (three are those of functionals that match molecular beams, one of them RPBE), the mean absolute error was 0.41 eV (46% of the mean size) in rev-vdW-DF2, 0.50 (55%) in r²SCAN+rVV10, 0.35 (39%) in optB88-vdW and 0.16 (18%) in RPBE. On average rev-vdW-DF2 put the 7 from the gas 0.56 eV (77%) too low, the 5 splittings on the surface 0.29 eV (31%) too low and the 3 recombinations 0.28 eV (22%) too high. In rev-vdW-DF2, 29 differences between them of over 0.2 eV (0.87 on average) were 58% off, and 86% had the right sign. So rev-vdW-DF2 missed our pass mark (0.2 eV and 25%, with differences under 50% off and 85% right in sign). RPBE met it. Trends between faces are barely tested. No measured case had a halogen, a precursor or a large ligand, or was on Mo or a silicide. That check is of clean faces. Among spectators only two values were checked, water's binding among O on Ru and CO's barrier to burning among O on Rh (with 0.44 of a layer, against the measured 0.5), and the mean absolute error was 0.18 eV (20% of the mean size) in rev-vdW-DF2, 0.33 (37%) in r²SCAN+rVV10, 0.18 (21%) in optB88-vdW and 0.27 (30%) in RPBE. These are too few for a pass."], "members": [{"member": "none", "rev-vdW-DF2": -1.24, "r²SCAN+rVV10": -1.39, "optB88-vdW": -1.16, "RPBE": -0.52}, {"member": "Si*, 9 in the cell, or 7.3 a nm²", "note": "Its own record lists doubts. ", "r²SCAN+rVV10": -0.76, "optB88-vdW": -0.55, "RPBE": 0.06}]}]}